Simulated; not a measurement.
{"formula": "BiPt2Te2", "space_group": "P6_3/mmc", "property": "relaxed structure and formation energy", "method": {"name": "r²SCAN+rVV10", "program": "dft", "known_error": "On layered crystals in our tests, it missed measured formation enthalpies by 0.08 eV per atom and volumes by 1.9% on average. Its competing phases and elements may have used any of our builds. Put on one zero, their energies agreed within 0.13 meV per atom in nine of ten, but about one magnetic run in fifty ended in another state."}, "notes": ["A learned potential took the relaxation's first steps, and DFT finished it. No distortion of lower symmetry was looked for, except any that an order of spins or orbitals brings, so the crystal may be unstable against one.", "The values with spin–orbit coupling rest on a further run, with no atom moved. All the others leave it out. In our tests on four compounds of Pb, formation energies lay 0.12 eV per atom below measured enthalpies on average without the coupling, and 0.03 below with it.", "The hull is built from a list of measured and predicted phases of these elements, in the same method. Most of those were relaxed by a learned potential and then loosely by DFT, which in a few left the potential's cell as it was.", "In our tests the cohesive energies of 22 transition metals missed by 0.4 eV per atom on average, and a compound carries its elements' errors in proportion.", "Without spin–orbit coupling, which lowers free atoms of Tl, Pb, Bi and Po, the cohesive energy is too high.", "The states at the Fermi level are averaged over about 0.1 eV.", "The formation energy is relative to rhombohedral Bi, fcc Pt and trigonal Te.", "Our list of phases has no other structure of this formula, so none was compared."], "structure": {"cell": {"a": 4.179, "c": 15.913}, "sites": [["Bi", "2c", "1/3", "2/3", 0.25], ["Pt", "4e", 0, 0, 0.1564], ["Te", "4f", "1/3", "2/3", 0.581]], "relaxed_in": "r²SCAN+rVV10", "before_relaxation": {"source": "a calculated one from the Alexandria database", "space_group": "P6_3/mmc", "cell": {"a": 4.237, "c": 16.169}, "sites": [["Bi", "2c", "1/3", "2/3", 0.25], ["Pt", "4e", 0, 0, 0.1563], ["Te", "4f", "1/3", "2/3", 0.5833]]}}, "values": {"formation_energy_eV_per_atom": -0.321, "energy_above_hull_meV_per_atom": 53, "cohesive_energy_eV_per_atom": 4.28, "band_gap_eV": 0.0, "states_at_fermi_level_per_eV_per_atom": 0.41, "unenhanced_sommerfeld_coefficient_mJ_per_K2_per_mol_of_atoms": 0.97, "density_g_per_cm3": 11.79, "volume_Å3_per_atom": 24.07, "magnetic_order": "none", "formation_energy_with_spin_orbit_eV_per_atom": -0.258, "band_gap_with_spin_orbit_eV": 0.0, "states_at_fermi_level_with_spin_orbit_per_eV_per_atom": 0.46, "dimensions_of_bonding": 2, "is_polar": false, "nearest_neighbours_Å": {"Pt–Te": 2.69, "Bi–Pt": 2.84}, "neighbours": {"Bi": "6 Pt at 2.84 Å [distorted trigonal prism]", "Pt": "3 Te at 2.69 Å, 3 Bi at 2.84 Å and 1 Pt at 2.98 Å", "Te": "3 Pt at 2.69 Å"}, "lowest_mixture_of_other_formulas": [{"formula": "Pt3Te4", "space_group": "R-3m", "share_of_atoms": 0.467, "formation_energy_eV_per_atom": -0.408, "structure_is_from": "the Materials Project"}, {"formula": "BiPtTe", "space_group": "P2_13", "share_of_atoms": 0.4, "formation_energy_eV_per_atom": -0.368, "structure_is_from": "the Materials Project"}, {"formula": "PtBi", "space_group": "P6_3/mmc", "share_of_atoms": 0.133, "formation_energy_eV_per_atom": -0.27, "structure_is_from": "the Materials Project"}], "energy_above_that_mixture_meV_per_atom": 53}, "notes_on_the_results": {"notes": ["Through its 3 Te, Pt shares corners with 6 Pt (Pt–Te–Pt 102°). That count leaves out Bi.", "The strongest bonds, judged by their lengths, form layers, and the shortest contact between those is Te–Te at 3.53 Å.", "No lower state came from starting with parallel spins."]}, "run_times": {"relaxation_and_ground_state": ["The learned potential PET-MAD, first guess at the structure, which DFT may not use (10 atoms): 9 s on 4 vCPUs (AMD EPYC).", "r²SCAN+rVV10 single point, 4 runs (10 atoms): from 13 s (243 k-points, light settings) to 22 s (243 k-points, spin-polarised, light settings) on 4 vCPUs (AMD EPYC), summing to 72 s.", "r²SCAN+rVV10 relaxation, 2 runs (10 atoms): 11 s (576 k-points, 3 steps) and 12 s (243 k-points, 7 steps) on 16 vCPUs (AMD EPYC).", "r²SCAN+rVV10 single point with band energies (10 atoms, 300 k-points, bands at 108 k-points): 10 s on 16 vCPUs (AMD EPYC).", "r²SCAN+rVV10 single point with density of states (10 atoms, 98 k-points, 784-point k-mesh for the density of states): 8 s on 16 vCPUs (AMD EPYC).", "r²SCAN+rVV10+SOC single point with density of states (10 atoms, 98 k-points, 784-point k-mesh for the density of states): 20 s on 16 vCPUs (AMD EPYC).", "Together these used 22 vCPU-minutes."]}}